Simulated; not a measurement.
{"formula": "AgFeF4", "space_group": "Cmcm", "property": "infrared spectrum", "method": {"name": "r²SCAN+U (U = 2.5 eV on Fe), from the harmonic vibrations at Γ and the Born charges, with those charges from Berry phases, and with the electronic permittivity in HSE06", "program": "dft", "known_error": "In our tests of r²SCAN on 200 measured infrared and Raman lines of 41 crystals, half of the frequencies were within 1.6% and nine in ten within 7%, soft ones worst, but no intensity was compared with a measurement; none of those tests was on a magnet."}, "notes": ["In our tests HSE06's electronic permittivity was 5% below the measured one in MnO, and 7 to 25% below PBEsol+U's in four oxides.", "By symmetry, the optical modes are 4Ag + 3B1g + B2g + 4B3g, seen in Raman spectra alone; 7B1u + 7B2u + 4B3u, seen in infrared spectra alone; and 3Au, seen in neither.", "Only a few kinds of bond are examined in naming a mode's motion, so it may also stretch others.", "The magnetic order has less symmetry than the atoms, and the modes are averaged over its domains, so any splitting that it causes is left out.", "The lines are at their harmonic, transverse frequencies. Stability away from Γ wasn't calculated. Intensities are areas, averaged over directions and for a mole of the formula as it's written. A relative one has the largest as 100, and is null where symmetry forbids the line. Brackets give the direction of the field that is absorbed. Only the main shares of the kinetic energy are given.", "The remaining notes are on the crystal's structure and ground state.", "In our tests on five chlorides and bromides, the gap in r²SCAN with a U was up to 1.5 eV too narrow. We have tested no fluoride, whose gap may be several eV too narrow.", "r²SCAN+U can choose the wrong magnetic order, or give one to a crystal that really has none."], "caution": "Some of these results are doubtful; see the notes after them.", "values": {"infrared_active_lines": 18, "strongest_line_cm-1": 516, "its_intensity_km_per_mol": 399, "total_intensity_km_per_mol": 1937, "highest_polar_longitudinal_frequency_cm-1": 618, "lines": [{"frequency_cm-1": 68, "symmetry": "B1g", "relative_intensity": null, "raman_active": true, "kinetic_energy": "Ag 97%"}, {"frequency_cm-1": 71, "symmetry": "Ag", "relative_intensity": null, "raman_active": true, "kinetic_energy": "Ag 100%"}, {"frequency_cm-1": 74, "symmetry": "Au", "relative_intensity": null, "raman_active": false, "kinetic_energy": "F 55%, Fe 45%"}, {"frequency_cm-1": 76, "symmetry": "B1u (∥ c)", "relative_intensity": 4, "raman_active": false, "kinetic_energy": "Ag 49%, F 29%, Fe 22%"}, {"frequency_cm-1": 80, "symmetry": "B1u (∥ c)", "relative_intensity": 0, "raman_active": false, "kinetic_energy": "F 69%, Fe 30%"}, {"frequency_cm-1": 80, "symmetry": "B3u (∥ a)", "relative_intensity": 1, "raman_active": false, "kinetic_energy": "Ag 46%, F 28%, Fe 26%"}, {"frequency_cm-1": 86, "symmetry": "B3g", "relative_intensity": null, "raman_active": true, "kinetic_energy": "Ag 92%"}, {"frequency_cm-1": 92, "symmetry": "B2u (∥ b)", "relative_intensity": 13, "raman_active": false, "kinetic_energy": "Ag 52%, F 38%"}, {"frequency_cm-1": 141, "symmetry": "B2u (∥ b)", "relative_intensity": 0, "raman_active": false, "kinetic_energy": "F 92%"}, {"frequency_cm-1": 144, "symmetry": "B1u (∥ c)", "relative_intensity": 5, "raman_active": false, "kinetic_energy": "F 93%"}, {"frequency_cm-1": 164, "symmetry": "Ag", "relative_intensity": null, "raman_active": true, "kinetic_energy": "F 100%"}, {"frequency_cm-1": 168, "symmetry": "B3u (∥ a)", "relative_intensity": 0, "raman_active": false, "kinetic_energy": "F 87%"}, {"frequency_cm-1": 172, "symmetry": "B3g", "relative_intensity": null, "raman_active": true, "kinetic_energy": "F 92%"}, {"frequency_cm-1": 176, "symmetry": "B1g", "relative_intensity": null, "raman_active": true, "kinetic_energy": "F 100%"}, {"frequency_cm-1": 178, "symmetry": "Au", "relative_intensity": null, "raman_active": false, "kinetic_energy": "F 58%, Fe 42%"}, {"frequency_cm-1": 190, "symmetry": "B1u (∥ c)", "relative_intensity": 56, "raman_active": false, "kinetic_energy": "F 62%, Fe 38%"}, {"frequency_cm-1": 190, "symmetry": "B2g", "relative_intensity": null, "raman_active": true, "kinetic_energy": "F 100%"}, {"frequency_cm-1": 195, "symmetry": "B2u (∥ b)", "relative_intensity": 0, "raman_active": false, "kinetic_energy": "F 96%"}, {"frequency_cm-1": 209, "symmetry": "B3u (∥ a)", "relative_intensity": 71, "raman_active": false, "kinetic_energy": "F 67%, Fe 31%"}, {"frequency_cm-1": 227, "symmetry": "B1g", "relative_intensity": null, "raman_active": true, "kinetic_energy": "F 97%"}, {"frequency_cm-1": 228, "symmetry": "B1u (∥ c)", "relative_intensity": 7, "raman_active": false, "kinetic_energy": "F 67%, Fe 33%"}, {"frequency_cm-1": 237, "symmetry": "B2u (∥ b)", "relative_intensity": 5, "raman_active": false, "kinetic_energy": "F 76%, Fe 23%"}, {"frequency_cm-1": 272, "symmetry": "B2u (∥ b)", "relative_intensity": 6, "raman_active": false, "kinetic_energy": "F 85%"}, {"frequency_cm-1": 291, "symmetry": "Ag", "relative_intensity": null, "raman_active": true, "kinetic_energy": "F 100%"}, {"frequency_cm-1": 386, "symmetry": "B2u (∥ b)", "relative_intensity": 23, "raman_active": false, "kinetic_energy": "Fe 79%, F 20%", "motion": "stretches Fe–F"}, {"frequency_cm-1": 412, "symmetry": "B3g", "relative_intensity": null, "raman_active": true, "kinetic_energy": "F 100%", "motion": "stretches Fe–F"}, {"frequency_cm-1": 479, "symmetry": "Ag", "relative_intensity": null, "raman_active": true, "kinetic_energy": "F 100%", "motion": "stretches Fe–F"}, {"frequency_cm-1": 479, "symmetry": "B1u (∥ c)", "relative_intensity": 68, "raman_active": false, "kinetic_energy": "F 69%, Fe 31%", "motion": "stretches Fe–F"}, {"frequency_cm-1": 495, "symmetry": "B1u (∥ c)", "relative_intensity": 25, "raman_active": false, "kinetic_energy": "F 79%, Fe 21%", "motion": "stretches Fe–F"}, {"frequency_cm-1": 512, "symmetry": "Au", "relative_intensity": null, "raman_active": false, "kinetic_energy": "F 87%", "motion": "stretches Fe–F"}, {"frequency_cm-1": 513, "symmetry": "B2u (∥ b)", "relative_intensity": 98, "raman_active": false, "kinetic_energy": "F 62%, Fe 38%", "motion": "stretches Fe–F"}, {"frequency_cm-1": 516, "symmetry": "B3u (∥ a)", "relative_intensity": 100, "raman_active": false, "kinetic_energy": "F 87%", "motion": "stretches Fe–F"}, {"frequency_cm-1": 554, "symmetry": "B3g", "relative_intensity": null, "raman_active": true, "kinetic_energy": "F 100%", "motion": "stretches Fe–F"}]}, "structure": {"cell": {"a": 3.886, "b": 11.3, "c": 7.513}, "sites": [["Ag", "4c", 0, 0.2771, 0.25], ["Fe", "4a", 0, 0, 0], ["F", "4b", 0, 0.5, 0], ["F", "4c", 0, 0.0492, 0.25], ["F", "8f", 0, 0.1624, 0.5636]], "relaxed_in": "r²SCAN+U (U = 2.5 eV on Fe)", "starting_structure": "a calculated one, made by putting other elements into a structure from the Materials Project or the Crystallography Open Database and relaxing it with the learned potential PET-OMat"}, "ground_state": {"method": "r²SCAN+U", "program": "dft", "energy_above_hull_meV_per_atom": 11, "magnetic_order": "antiferromagnetic"}, "notes_on_the_results": {"notes": ["The second strongest line, at 513 cm⁻¹, is 98% as strong as the strongest, so a small error could make them change places.", "The Born charges, as means over directions and each element's atoms, are 1.38 for Ag, 3.64 for Fe and −1.26 for F. A line's dipole needn't follow from the mean Born charges, since their principal values run from −2.49 to −0.61 for F."]}, "run_times": {"this_property": ["r²SCAN+U finite-difference Γ-point phonons with their ground state (24 atoms, 48 k-points, spin-polarised): 8.1 min on 16 vCPUs (AMD EPYC).", "r²SCAN+U single point with Berry-phase polarisation, 21 runs (24 atoms, 80 k-points, spin-polarised): 29 s to 2.0 min each on 16 vCPUs, summing to 14 min.", "HSE06 single point (24 atoms, 16 k-points, spin-polarised): 28 s on 16 vCPUs (AMD EPYC).", "HSE06 DFPT permittivity and Born charges with their ground state (24 atoms, 16 k-points, further k-points of its own for the field's response, spin-polarised): 5.2 min on 32 vCPUs (AMD EPYC).", "Together these used 8.7 vCPU-hours."]}}